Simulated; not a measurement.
{"formula": "MgNiO3", "space_group": "R-3", "property": "spin–orbit splittings at the band edges", "method": {"name": "r²SCAN with spin–orbit coupling", "program": "dft", "known_error": "In our tests on 11 semiconductors with no atom heavier than tellurium, r²SCAN's split-off energies were typically 5% under the measured ones (in Carrier and Wei, arXiv:cond-mat/0403409), while its gaps are usually too narrow, and its spin splittings have had only one test against measurement (Sakano et al., arXiv:1205.3005)."}, "notes": ["The bands, and so the gap, were made self-consistent with spin–orbit coupling, with no atom moved.", "The crystal has an inversion, which with time reversal keeps every level twofold, so no band's spins are split.", "Coordinates of k are in the reciprocal axes of the conventional cell.", "The remaining notes are on the crystal's structure and ground state.", "In a compound of low-spin Fe, Co or Ni without moments, the gap in r²SCAN+U can be too wide as well as too narrow."], "values": {"r²SCAN_gap_without_the_coupling_eV": 1.63, "r²SCAN_gap_with_the_coupling_eV": 1.63, "valence_top_at": "zone-boundary point k = (0.5, 0, 0.5)", "conduction_bottom_at": "near k = (0.59, −0.33, 1.05)", "valence_spin_splitting_meV": 0, "valence_spin_splitting_coefficient_α_eV_Å": 0, "conduction_spin_splitting_meV": 0, "conduction_spin_splitting_coefficient_α_eV_Å": 0}, "structure": {"cell": {"a": 4.879, "c": 13.523}, "sites": [["Mg", "6c", 0, 0, 0.1392], ["Ni", "6c", 0, 0, 0.3396], ["O", "18f", 0.0181, 0.3778, 0.923]], "relaxed_in": "r²SCAN+U (U = 2.4 eV on Ni)", "starting_structure": "a guess, made by putting other elements into another crystal's structure, and relaxing or resizing it with learned potentials"}, "ground_state": {"method": "r²SCAN+U", "program": "dft", "energy_above_hull_meV_per_atom": 78, "magnetic_order": "none"}, "notes_on_the_results": {"notes": ["Without the coupling, neither edge is a threefold level that lies clear of the other bands, so no split-off energy is given."]}, "run_times": {"this_property": ["r²SCAN single point, 2 runs (10 atoms): 2 s (100 k-points) and 5 s (432 k-points) on 4 vCPUs (AMD EPYC).", "r²SCAN single point with band energies, 3 runs (10 atoms, 100 k-points): from 3 s (bands at 19 k-points) to 7 s (bands at 66 k-points) on 4 vCPUs (AMD EPYC), summing to 16 s.", "r²SCAN+SOC single point with band energies (10 atoms, 100 k-points, with a search for the band edges): 66 s on 16 vCPUs (Intel Xeon).", "Together these used 19 vCPU-minutes."]}}